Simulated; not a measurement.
{"formula": "HfTi2Pd4Sb4", "space_group": "I-42m", "property": "lattice thermal conductivity", "of": {"temperature_K": 600}, "method": {"name": "the phonons' Boltzmann equation with three-phonon, four-phonon and isotope scattering, and wave-like tunnelling between branches, on forces from r²SCAN", "program": "The DFT code, phono3py 4.13 and FourPhonon 1.3, with our own scripts for the force constants", "known_error": "In our test of r²SCAN near 300 K on 44 crystals that are bonded in three dimensions, it lay typically 13% above single crystals' measured values and 50% above polycrystals', and one in ten was off by a factor of 2."}, "notes": ["Hf and Ti are ordered here on sites with like surroundings, over which a real sample may mix them at random. The conductivity is the ordered model's. Scattering by disorder is left out, so the disordered alloy's may be several times lower, above all where it mixes unlike masses.", "The conductivity is a mean over directions, for the perfect lattice as it is at 0 K, whether or not that survives to this temperature.", "The force constants were fitted to the forces in 126 randomly displaced supercells, with Born charges found by perturbation theory with r²SCAN.", "The strongest bonds set the cubic forces' share, which says little of a loosely held atom.", "The carriers' medians are weighted by the heat that each mode carries, and that of the free path needn't be the product of the other two. These medians follow whichever modes still carry the heat, so more scattering can raise them.", "Branches are counted from the lowest at each wavevector.", "The phonons' mesh has 810 wavevectors, and a listed mode's share of the heat is that of all its equivalent wavevectors together. The modes nearest Γ also stand for the longer waves that the mesh misses, so their shares, and those of the lowest frequencies, depend on the mesh.", "Tunnelling between branches is in the conductivity, and is left out of the shares of the heat and of the medians.", "An element's sites are numbered in the order in which the structure lists them.", "Wavevectors q are in the reciprocal axes of the conventional cell.", "The values leave out spin–orbit coupling."], "caution": "The crystal's structure or ground state is in some doubt; see the notes after the results.", "structure": {"cell": {"a": 6.233, "c": 12.271}, "sites": [["Hf", "2a", 0, 0, 0], ["Ti", "4d", 0, 0.5, 0.25], ["Pd", "8i", 0.2405, 0.2405, 0.1317], ["Sb", "4c", 0, 0.5, 0], ["Sb", "4e", 0, 0, 0.2608]], "relaxed_in": "r²SCAN", "starting_structure": "a calculated one from the Open Quantum Materials Database"}, "values": {"conductivity_W_per_m_K": 4.0, "conductivity_by_axis_W_per_m_K": {"a": 4.0, "b": 4.0, "c": 4.1}, "isotopically_pure_conductivity_W_per_m_K": 4.0, "conductivity_in_100_nm_grains_W_per_m_K": 2.5, "conductivity_by_axis_within_one_100_nm_grain_W_per_m_K": {"a": 2.5, "b": 2.5, "c": 2.4}, "frequency_below_which_heat_is_carried_in_100_nm_grains_cm-1": {"50%": 51, "90%": 101}, "percent_of_heat_by_the_lowest_three_branches_in_100_nm_grains": 77, "lattice_thermal_diffusivity_mm2_per_s": 2.1, "isochoric_heat_capacity_MJ_per_m3_K": 1.89, "heat_carriers": {"median_free_path_nm": 55, "median_speed_km_per_s": 2.2, "median_lifetime_ps": 18, "percent_of_heat_capacity_that_carries_half_the_heat": 0.85}, "frequency_below_which_heat_is_carried_cm-1": {"50%": 40, "90%": 84}, "percent_of_heat_by_frequency_cm-1": {"0 to 20": 12, "20 to 40": 38, "40 to 60": 27, "60 to 80": 11, "80 to 100": 5, "100 to 120": 2, "over 120": 4}, "percent_of_heat_by_branch": {"1": 29, "2": 28, "3": 30, "4": 2, "5": 2, "6": 2, "7 to 33": 8}, "modes_that_carry_the_most_heat": [{"branch": 3, "at": "q = (1/9, 0, 1/5)", "equivalent_wavevectors": 8, "frequency_cm-1": 36, "speed_km_per_s": 4.4, "lifetime_ps": 37, "percent_of_heat": 5.0}, {"branch": 3, "at": "q = (1/9, 0, 0)", "equivalent_wavevectors": 4, "frequency_cm-1": 26, "speed_km_per_s": 4.3, "lifetime_ps": 58, "percent_of_heat": 4.4}, {"branch": 3, "at": "q = (0, 0, 1/5)", "equivalent_wavevectors": 2, "frequency_cm-1": 23, "speed_km_per_s": 4.2, "lifetime_ps": 96, "percent_of_heat": 3.2}, {"branch": 1, "at": "q = (1/9, 0, 0)", "equivalent_wavevectors": 4, "frequency_cm-1": 14, "speed_km_per_s": 2.4, "lifetime_ps": 130, "percent_of_heat": 3.1}, {"branch": 2, "at": "q = (1/9, 0, 0)", "equivalent_wavevectors": 4, "frequency_cm-1": 15, "speed_km_per_s": 2.5, "lifetime_ps": 98, "percent_of_heat": 2.7}, {"branch": 2, "at": "q = (1/9, 0, 1/5)", "equivalent_wavevectors": 8, "frequency_cm-1": 20, "speed_km_per_s": 2.5, "lifetime_ps": 60, "percent_of_heat": 2.6}, {"branch": 3, "at": "q = (1/9, 1/9, 1/5)", "equivalent_wavevectors": 8, "frequency_cm-1": 46, "speed_km_per_s": 4.4, "lifetime_ps": 20, "percent_of_heat": 2.4}, {"branch": 3, "at": "q = (1/9, 1/9, 0)", "equivalent_wavevectors": 4, "frequency_cm-1": 39, "speed_km_per_s": 4.4, "lifetime_ps": 30, "percent_of_heat": 2.1}], "heat_capacity_weighted_anharmonic_linewidth_percent_of_frequency": 1.3, "cubic_forces_at_classical_thermal_displacements_percent_of_harmonic": 23, "four_phonon_percent_of_heat_carrying_phonons_scattering": 7, "tunnelling_percent_of_conductivity": 3}, "ground_state": {"method": "r²SCAN", "program": "dft", "energy_above_hull_meV_per_atom": 5, "magnetic_order": "none"}, "notes_on_the_results": {"notes": ["The conductivity would be 8% higher without four-phonon scattering, and unchanged in the relaxation-time approximation.", "Our own correction for the longest sound waves, which phono3py's mesh samples poorly, gives 13% of the conductivity.", "The grains' walls are taken to scatter every phonon. The conductivity in grains includes 0.13 W/(m K) of tunnelling, which was calculated again with the walls' scattering added to the modes' widths. The values by axis within one grain include tunnelling.", "Tunnelling isn't calculated again for the mean values without four-phonon scattering and with one isotope of each element, but is held at 0.13 W/(m K).", "By the fitted force constants, the lowest optical mode at Γ is 90 cm⁻¹, moving the atoms mostly perpendicular to c, with 61% of its kinetic energy on Sb (38% on Sb1 and 22% on Sb2) and 39% on Pd; and the lowest mode of the waves that double the cell, at q = (1/2, 0, 1/2), is 52 cm⁻¹, with 40% of its kinetic energy on Sb (21% on Sb1 and 19% on Sb2), 35% on Pd and 20% on Hf. A mode can be low because its atoms are heavy, so these shares needn't show which atom is held most loosely.", "A separate calculation of its harmonic spectrum, by frozen waves, found no imaginary mode at its own wavevectors.", "The remaining notes are on the crystal's structure and ground state.", "Without spin–orbit coupling, a narrow gap in r²SCAN of a compound of Sb, Te, Hg or Tl can be too wide as well as too narrow."]}, "run_times": {"this_property": ["Drawing of randomly displaced supercells: 1 s on 4 vCPUs (Intel Xeon).", "r²SCAN single point, 118 runs: from 8 s (33 atoms, 12 k-points) to 62 s (55 atoms, 12 k-points) on 16 vCPUs, summing to 52 min.", "r²SCAN single point, 12 runs (33 atoms, 9 k-points): 25 to 83 s each on 4 vCPUs, summing to 9.8 min.", "r²SCAN DFPT permittivity and Born charges with their ground state (11 atoms, 5×5×5 k-mesh, further k-points of its own for the field's response): 78 s on 16 vCPUs (Intel Xeon).", "phono3py and FourPhonon, phonon Boltzmann transport with three-phonon scattering and randomly sampled four-phonon processes, after a fit of force constants to given forces (11 atoms, 810 three-phonon q-points): 3.0 min on 16 vCPUs (Intel Xeon).", "Together these used 16 vCPU-hours."]}}